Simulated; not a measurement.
{"step": "MoOCl4* → MoOCl3* + Cl*", "covered_by": "CO*, 6 in the cell, or 5.3 a nm²", "face": "Mo(110)", "about": "Part of a network of reactions for the thermal atomic layer deposition of Mo on itself. The slab was cut from the crystal at rev-vdW-DF2's lattice (a = 3.149 Å), and is 6.7 Å thick, with its lowest 50% of atoms held. In rev-vdW-DF2's tests of this slab with Cl, CO and an adatom, a finer k-mesh than the energies' moved an energy of adsorption by up to 0.03 eV (1.5%), a wider cell (where the site was the same) by 0.02 eV (0.8%), and more held layers by 0.02 eV (0.9%), where the percentages are of those energies' mean size. ", "method": "Plane-wave PAW DFT in our DFT code. rev-vdW-DF2 made the structures and vibrations, from starts that learned potentials proposed, and r²SCAN+rVV10, optB88-vdW and RPBE are single points on those structures. optB88-vdW is close kin to rev-vdW-DF2, so their agreement shows little. RPBE has no dispersion, so it binds large fragments too weakly, to the slab and to each other. A star marks what is adsorbed. Energies are electronic, with no zero-point energy unless they say so. PET-MAD ran with D3 dispersion. The slab is Mo64, with its lowest 32 atoms held, in a cell of 1.12 nm² by 25 Å, with a dipole correction. Its k-mesh is 2×2 shifted for structures and 3×3 for energies, which are extrapolated from a Gaussian smearing of 0.2 eV. Each energy had a search for lower electronic states. rev-vdW-DF2's also tested for a magnet, and the other methods have spin only where it found one. In a bond or a structure the slab's atoms are marked (s) and the layer's (l), and z is from the slab's highest atom under the layer alone. Atoms count as bonded within 1.22 times the sum of their covalent radii plus 0.1 Å, and hollows of different stacking aren't told apart. Wavenumbers are with the slab held still, so by the reduced mass the stretch of a bond to one of its atoms is too low, by up to about half where that atom is much the lighter. The layer is held still too, so the stretch of a heavy atom's bond to one of its light atoms can be several times too low. The layer's copies are spectators, and whatever the equation names is added to them. Every structure has that same count, which stay whole on the slab but are arranged anew, and its energy is taken against the layer alone, as its own search arranged it, which needn't be the lowest way. What is added can squeeze the spectators into the rest of a small cell, which can cost more than on a wide face at this coverage. Only a metal atom that is added, bare or in a complex, may bond to spectators, and not if one of its ligands is their like. Any other bond to one counts as another species, and so as another step. Whether such a layer would form, or last at a process's temperature, isn't tested here. Each reactant and product is at its lowest found, in a cell of its own with the whole layer. But MoOCl4* was sought by landing the free molecule, so a lower form may lie behind a barrier. A path may pass through such a form, and the values still count from the given one.", "the_layer_alone_in_rev-vdW-DF2": {"copies_by_their_bonds": {"C to 3 Mo; O to 2 Mo": 3, "C to 3 Mo; O to 1 Mo": 1, "C to 1 Mo": 1, "C to 2 Mo": 1}}, "search": "The learned potential PET-MAD began 18 scans and 40 guesses with the bonds half made, tried tops in 64 further arrangements of the spectators, and refined the lowest. DFT tried 2 of its lowest paths, and a lower one may exist. Moves between sites, of the spectators too, are taken to be faster than the step.", "known_errors": ["Against 15 barriers of small molecules on Ru, Rh, Ir and NiAl, derived from measurements (three are those of functionals that match molecular beams, one of them RPBE), the mean absolute error was 0.41 eV (46% of the mean size) in rev-vdW-DF2, 0.50 (55%) in r²SCAN+rVV10, 0.35 (39%) in optB88-vdW and 0.16 (18%) in RPBE. On average rev-vdW-DF2 put the 7 from the gas 0.56 eV (77%) too low, the 5 splittings on the surface 0.29 eV (31%) too low and the 3 recombinations 0.28 eV (22%) too high. In rev-vdW-DF2, 29 differences between them of over 0.2 eV (0.87 on average) were 58% off, and 86% had the right sign. So rev-vdW-DF2 missed our pass mark (0.2 eV and 25%, with differences under 50% off and 85% right in sign). RPBE met it. Trends between faces are barely tested. No measured case had a halogen, a precursor or a large ligand, or was on Mo or a silicide.", "In all 26 whole reactions that were checked against tabulated enthalpies (of metal halides, carbonyls and RuO₄), all four methods put the way from the gaseous precursor to the film too far uphill, by a mean 1.6 to 1.9 eV a molecule (47% to 57% of the mean size). Their spread doesn't show this error, and how it's shared among the steps is unknown.", "That check is of clean faces. Among spectators only two values were checked, water's binding among O on Ru and CO's barrier to burning among O on Rh (with 0.44 of a layer, against the measured 0.5), and the mean absolute error was 0.18 eV (20% of the mean size) in rev-vdW-DF2, 0.33 (37%) in r²SCAN+rVV10, 0.18 (21%) in optB88-vdW and 0.27 (30%) in RPBE. These are too few for a pass.", "A lower arrangement may exist. A fragment that is no step's reactant has seldom had such a start.", "Of 161 random states and tops on covered faces, a search twice as long from another seed found one lower by over 0.1 eV for 29 (18%), by 1.12 eV at most, and only a higher one for 25. It found one for 1 of the 2 that had none.", "In 14 random cases with no spin in the narrower cells, VASP's r²SCAN+rVV10 gave the saddles' heights over their two ends within 0.008 eV of this program's on average (1.0% of their mean size), and 0.04 eV at worst."], "outcome": "On the lowest proposed path DFT found no saddle, and its start relaxed straight to the products. The top is no stationary point: DFT relaxed it with its reacting coordinates held where PET-MAD's path was highest, and with springs on any other bond within the adsorbate that was about to part.", "in_rev-vdW-DF2": {"apart": {"MoOCl4*": "Mo to 4 Mo; Cl to 3 Mo (×2); Cl to 2 Mo; O to 3 Mo"}, "along_the_path": {"top": {"eV_against_the_top_on_the_structures_mesh": 0.0, "parting_Mo1–Cl2_Å": 2.62, "bonded": "Mo to 3 Mo; Cl to 3 Mo; Cl to 2 Mo (×2); O to 3 Mo"}, "after": {"eV_against_the_top_on_the_structures_mesh": -0.19, "parting_Mo1–Cl2_Å": 3.32, "bonded": "Mo to 4 Mo; Cl to 3 Mo (×2); Cl to 2 Mo; O to 3 Mo"}}, "at_the_top": {"bonds_to_the_slab_Å": {"Mo1–Mo(s)": [2.48, 2.64, 2.83], "Cl2–Mo(s)": [2.54, 2.63, 2.71], "Cl3–Mo(s)": [2.6, 2.6], "Cl4–Mo(s)": [2.45, 2.5], "O6–Mo(s)": [2.1, 2.12, 2.2]}, "own_bonds_Å": {"Mo1–Cl2": 2.62, "Mo1–Cl3": 2.41, "Mo1–Cl5": 2.31, "Mo1–O6": 2.04}, "bader_charge_e": -2.01, "bader_charges_e": {"Mo1": 1.13, "Cl2": -0.54, "Cl3": -0.51, "Cl4": -0.52, "Cl5": -0.49, "O6": -1.08}, "work_function_eV": {"the_layer_alone": 5.74, "with_it": 6.12}, "wavenumbers_cm-1": "45 67 88 104 111 128 141 170 190 195 204 230 269 304 338 360 409 480", "to_the_nearest_spectators_Å": ["Cl3–C(l) 3.10", "Cl4–C(l) 3.13", "O6–C(l) 3.20"], "structure_Å": "Mo1 0.00 0.00 1.96; Cl2 2.61 -0.17 1.91; Cl3 -2.40 0.18 2.13; Cl4 -0.04 3.06 1.96; Cl5 0.38 0.62 4.16; O6 -0.31 -1.89 1.25; Mo(s) 1.12 -1.16 -0.13; Mo(s) 0.14 1.52 0.01; Mo(s) -1.69 -1.02 -0.07; Mo(s) 3.80 -1.13 -0.12; Mo(s) 2.89 1.45 -0.13; Mo(s) -2.63 1.47 -0.13; Mo(s) -0.79 4.09 -0.13; Mo(s) -0.72 -3.59 -0.09; C(l) -5.17 -1.17 1.78; C(l) 3.05 3.36 1.54; C(l) -2.62 -4.04 1.72"}}, "notes": ["On the clean face, the saddle's mode hardly changes the reacting Mo–Cl distance, so it's mainly another motion, such as a turn, a slide or an approach to the slab.", "Where a top lies below the reactants or the products, the barrier is only the rise to the higher of those."], "doubts": ["The barrier to getting through the layer from the gas has no estimate here, and may be what limits this step.", "Some of these results are doubtful; see the notes after them."], "notes_on_the_results": {"doubts": ["MoOCl4* has a pose 0.28 eV lower in rev-vdW-DF2 that counts as broken, though its Mo–Cl distance is only 3.26 Å, so its energy depends on where a bond is taken to end.", "In rev-vdW-DF2 4 of 6 starts of MoOCl4* didn't stay as they were. The lowest of those became MoOCl3* + Cl*, 0.41 eV below the given state, which may be short-lived.", "On PET-MAD 16 of 56 starts of MoOCl4* broke up, so it may split where it reaches the slab, as most of those starts put it in a ready hole in the layer. Its state is only the lowest that stayed whole.", "In rev-vdW-DF2 2 of 4 starts of MoOCl4* on the clean face didn't stay as they were. The lowest of those became MoOCl2* + 2 Cl*, 1.17 eV below the given state, which may be short-lived.", "On PET-MAD 63 of 64 starts of MoOCl4* on the clean face broke up, so it may split as it lands. Its state is only the lowest that stayed whole."]}, "run_times": ["a search for a fragment's layers with the learned potential PET-MAD (104 atoms): 2,762 s on 16 vCPUs (AMD EPYC).", "anneals by molecular dynamics, and relaxations with a learned potential, and not DFT (76 atoms): 126 s on one shared H100.", "relaxations with a learned potential, and not DFT (76 atoms): 2 s on one shared H100.", "rev-vdW-DF2 relaxation of a slab in our DFT code, 4 runs (76 atoms): 74 to 108 s each on 16 vCPUs (AMD EPYC).", "rev-vdW-DF2 single point on a slab in our DFT code, with a search for lower electronic states, 4 runs (76 to 82 atoms): 70 to 504 s each on 16 vCPUs (AMD EPYC, Intel Xeon).", "a search for a fragment's poses with the learned potential PET-MAD (70 atoms): 375 s on 16 vCPUs (AMD EPYC).", "a search for a step's saddles with the learned potential PET-MAD, 2 runs (70 to 82 atoms): 539 to 1,521 s each on 16 vCPUs (AMD EPYC, Intel Xeon).", "a search for a fragment's poses among spectators with the learned potential PET-MAD (82 atoms): 1,175 s on 16 vCPUs (Intel Xeon).", "rev-vdW-DF2 search for a saddle and its ends in our DFT code, with the learned potential PET-MAD choosing the steps (82 atoms): 1,516 s on 16 vCPUs (AMD EPYC).", "r²SCAN+rVV10 single point on a slab in our DFT code, with a search for lower electronic states, 2 runs (76 to 82 atoms): 159 to 171 s each on 16 vCPUs (AMD EPYC).", "optB88-vdW single point on a slab in our DFT code, with a search for lower electronic states, 2 runs (76 to 82 atoms): 68 to 102 s each on 16 vCPUs (AMD EPYC, Intel Xeon).", "RPBE single point on a slab in our DFT code, with a search for lower electronic states, 2 runs (76 to 82 atoms): 45 to 76 s each on 16 vCPUs (AMD EPYC, Intel Xeon).", "rev-vdW-DF2 force constants of an adsorbate by finite differences in our DFT code (82 atoms): 643 s on 16 vCPUs (AMD EPYC)."]}